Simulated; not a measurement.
{"formula": "Li2PaUN4", "space_group": "I-4m2", "property": "refractive index and optical absorption", "method": {"name": "r²SCAN by independent particles, moved to HSE06's gap, without excitons, local fields, phonons or spin–orbit coupling", "program": "dft", "known_error": "We have no test on magnets, and in our tests on 54 other crystals with direct gaps over 1.2 eV, it missed the refractive index measured below the gap by 3% on average."}, "notes": ["Spin–orbit coupling, which is left out, splits a partly filled f shell, and may change the gap and this spectrum markedly.", "The onsets share the error of HSE06's gap. We have no test on such magnets, and in our tests on four magnetic dioxides of actinides HSE06 missed the measured gap by 0.3 eV on average.", "Coordinates of k are in the reciprocal axes of the conventional cell.", "The remaining notes are on the crystal's structure and ground state.", "Few compounds of Pa have been made, so a missing competing phase is likelier than usual.", "A partly filled 5f shell has several states in r²SCAN, and a calculation can end in one that is up to 0.1 eV per atom above the lowest, with another gap and another ranking of the magnetic orders. In our tests against measurement, r²SCAN bound U₂N₃ too strongly, by 0.12 to 0.15 eV per atom, though it had UN's formation energy right.", "The ground state's moments on uranium are the spins alone, without the orbital moments that spin–orbit coupling brings. The real moments on uranium, and their order, may be quite different, or they may vanish.", "r²SCAN puts the filled 5f levels of uranium too high and the empty ones too low, so the real gap may be much wider than r²SCAN's.", "With spin–orbit coupling a gap in r²SCAN is usually too narrow, so it needn't be nearer the real one than the gap without.", "r²SCAN can choose the wrong magnetic order, or give one to a crystal that really has none."], "caution": "The crystal's structure or ground state is in some doubt; see the notes after the results.", "structure": {"cell": {"a": 4.4, "c": 11.259}, "sites": [["Li", "2a", 0, 0, 0], ["Li", "2c", 0, 0.5, 0.25], ["Pa", "2b", 0, 0, 0.5], ["U", "2d", 0, 0.5, 0.75], ["N", "4e", 0, 0, 0.2897], ["N", "4f", 0, 0.5, 0.5451]], "relaxed_in": "r²SCAN", "starting_structure": "a calculated one from the Alexandria database"}, "values": {"refractive_index_at_long_wavelengths": 2.58, "electronic_permittivity": 6.66, "refractive_index_at_589_nm": 2.77, "refractive_index_at_589_nm_by_polarisation": {"across c": 2.78, "along c": 2.75}, "birefringence_at_long_wavelengths": 0.006, "birefringence_at_589_nm": 0.035, "abbe_number": null, "onset_of_direct_absorption_at_1_per_μm_eV": 2.55, "onset_above_band_gap_eV": 0.35, "onset_of_direct_absorption_at_10_per_μm_eV": 2.56, "direct_absorption_at_589_nm_per_μm": 0, "efficiency_of_an_ideal_solar_cell_0.5_μm_thick_by_direct_absorption_percent": 9.7}, "ground_state": {"method": "r²SCAN", "program": "dft", "energy_above_hull_meV_per_atom": 0, "magnetic_order": "ferromagnetic", "kind_of_order_is_decided_in_this_method": false}, "notes_on_the_results": {"notes": ["Every transition is moved up by 1.64 eV, which makes the least direct gap 2.55 eV, as in HSE06. The band gap in HSE06 is 2.20 eV, and without phonons nothing is absorbed between the two.", "The transition across r²SCAN's least direct gap, at the zone-boundary point k = (0.5, 0.5, 0.5), is weak: its Kane energy 2|p|²/m is 0.28 eV, as a mean over polarisations (0.42 across c and 0.00 along c). The first transition at that point whose mean Kane energy is 1 eV or more lies 2.39 eV higher. But absorption is strong just above that gap, so the transition across the least direct gap doesn't describe the edge.", "The polarisations' onsets lie close together: their spread, from where one reaches 1 per μm to where all do, is 0.04 eV.", "Up to 10 eV, the mean ε₂, smoothed by 0.1 eV, has peaks of 2.3 at 2.6 eV, 1.7 at 3.3 eV and 9.1 at 5.9 eV.", "The mean index rises by 0.6220 from 656 to 486 nm, for an Abbe number of 2.8, which doesn't count, since the crystal absorbs at or near those wavelengths.", "Sunlight (AM1.5G) offers 10.7 mA/cm² above the band gap of 2.20 eV, of which a film 500 nm thick on a mirror, with no reflection at its front, absorbs 5.6 by direct transitions. With only the radiative loss of a perfect absorber with that gap, a film's efficiency would be 9.7%. With so indirect a gap a real film also absorbs with a phonon's help, as silicon does, and could be far more efficient. That is as uncertain as the absorption near the edge.", "The shift exceeds the gap that it corrects, so the strength of the absorption near the edge is uncertain. Where that absorption is strong, the index is uncertain too, even at long wavelengths. In a magnet one shift for all transitions is crude, and those within an ion's own shell, which colour many such crystals, are missing. With Pa and uranium, spin–orbit coupling could lower the edge by anything from almost nothing to about 1.2 eV, and no value from this spectrum is corrected for that. If p, d or f levels of Pa and uranium form a band edge, spin–orbit coupling mixes them, which can brighten a weak or forbidden transition, though not one that parity forbids. r²SCAN misplaces the f levels of Pa and uranium, so the transitions from or to them are unreliable.", "The remaining notes are on the crystal's structure and ground state.", "The magnetic order is undecided, since the lowest states are too close to rank with confidence.", "The gap depends on the order: in r²SCAN and on the same k-points, another state, with opposed spins and no net moment, has a gap that is 0.32 eV wider."]}, "run_times": {"this_property": ["HSE06 single point with band energies, 2 runs (8 atoms, 75 k-points, bands at 6 k-points, spin-polarised): 95 to 99 s each on 16 vCPUs (Intel Xeon).", "PBEsol+U single point, 2 runs (8 atoms, 32 k-points, spin-polarised): 11 s each on 4 vCPUs (Intel Xeon).", "PBEsol+U search for the lowest filling of the orbitals (8 atoms, 32 k-points, spin-polarised, light settings): 15 s on 4 vCPUs (Intel Xeon).", "r²SCAN single point with independent-particle optics, 2 runs (8 atoms, 576 k-points, spin-polarised): 2.0 min (1 k-point for the optics, 35 empty bands) and 6.8 min (49 empty bands, k·p interpolation between the k-points) on 4 vCPUs (Intel Xeon).", "Together these used 89 vCPU-minutes."]}}